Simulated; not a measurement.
{"formula": "WMo5", "space_group": "C2/m", "property": "optical response and colour of a metal", "method": {"name": "r²SCAN", "program": "dft", "known_error": "In our tests on 21 metals, its reflectance near 633 nm missed the measured one by 4 percentage points in the median, but by 19 to 28 in copper, TiN and AuAl₂, and in an earlier test by 38 in VN."}, "notes": ["The spectrum is that of independent particles, without local fields or spin–orbit coupling. The free electrons' damping isn't calculated, but taken as 0.1 eV. The transitions between bands are smeared by 0.1 eV, and their lifetimes, which would smooth peaks and dips, are left out.", "A reflectance is a flat surface's at normal incidence, and the colour is that of its mirror reflection in daylight. They and ε are means over polarisations. The film is free-standing and has that mean ε, and the sunlight is AM1.5G. The sphere is far smaller than the wavelength, and a value for a range is a mean over photon energy.", "The lowest plasmon is taken as the first energy at which ε₁ rises through zero with an ε₂ under 2, or under 5 if that zero is sharp. The strongest peak of energy loss can lie far higher. Over 8 eV ε₁ often grazes zero, so the plasmon can be many eV wide, and another zero could have counted. Its energy hasn't been tested against measurement."], "structure": {"cell": {"a": 9.462, "b": 4.457, "c": 5.473, "beta": 125.34}, "sites": [["W", "2a", 0, 0, 0], ["Mo", "2c", 0, 0, 0.5], ["Mo", "4i", 0.333, 0, -0.0001], ["Mo", "4i", 0.3336, 0, 0.5014]], "relaxed_in": "r²SCAN", "starting_structure": "a calculated one from the Alexandria database"}, "values": {"unscreened_plasma_energy_of_free_electrons_eV": 8.1, "polarisation_of_plasmon_and_onset": "none, as they are those of the mean ε", "lowest_plasmon_eV": 11.08, "interband_onset_eV": null, "reflectance_percent": {"450 nm": 60, "550 nm": 58, "633 nm": 59, "650 nm": 59}, "permittivity_at_633_nm": {"ε1": 3.8, "ε2": 31}, "interband_ε2": {"0.5 eV": 16, "0.75 eV": 20, "1 eV": 20, "1.25 eV": 18, "1.5 eV": 21, "2 eV": 30, "3 eV": 24, "5 eV": 24}, "colour_CIELAB": {"L*": 81, "a*": 1, "b*": -1, "C*": 1}, "sunlight_absorbed_by_an_opaque_piece_percent": 34, "daylight_through_a_10_nm_film_percent": 14, "width_of_hyperbolic_range_eV": 0.0, "absorption_of_a_small_sphere_in_water_um2_per_um3": {"400 to 700 nm": 9.0, "700 to 1350 nm": 4.7}, "mean_interband_ε2_from_800_to_2500_nm": 19}, "ground_state": {"method": "r²SCAN", "program": "dft", "energy_above_hull_meV_per_atom": 3, "magnetic_order": "none"}, "notes_on_the_results": {"notes": ["The mean ε₁ first rises through zero at 1.49 eV, but with an ε₂ of 23 that is too damped to count as a plasmon. The lowest zero that is sharp, or has little loss, is the plasmon at 11.08 eV.", "Up to 8 eV, the mean ε₂ of the transitions between bands has local peaks of 30 at 2.0 eV and 28 at 4.7 eV. It is already over 1 at 0.3 eV, the lowest energy that is looked at, so no onset is given. A clear window, in which it stays under 1 just above the plasmon, is looked for only where the plasmon lies under 5 eV.", "Between 0.5 and 5 eV, a small sphere of it in water absorbs with its most prominent peak at 1.44 eV, where its cross-section for each volume is 7.0 μm² per μm³ and ε is −2.9 + 22i for the polarisation that absorbs most. By 5 eV that cross-section has risen further, to 18. The sphere's plasmon needs ε₁ near −3.5 and a small ε₂."]}, "run_times": {"this_property": ["r²SCAN single point with independent-particle optics (6 atoms, 600 k-points, 59 empty bands): 51 min on 4 vCPUs (AMD EPYC)."]}}